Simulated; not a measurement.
{"material": "amorphous Zr₆₇Ta₁₅Si₁₀Cu₈", "family": "amorphous metals", "design": {"base": "Zr", "second": "Cu", "second_percent": 8, "third": "Si", "third_percent": 10, "fourth": "Ta", "fourth_percent": 15}, "nominal_atomic_percent": {"Cu": 8.0, "Si": 10.0, "Ta": 15.0, "Zr": 67.0}, "method": "One cell of this glass, which learned potentials quenched from the melt and DFT then relaxed. One cell's values scatter about the glass's. So fast a quench leaves more disorder than a real glass has, and the composition may really crystallise or unmix. VASP then calculated the cells in r²SCAN at one k-point, without spin. A cell counts as relaxed if no force is over 0.15 eV/Å. For the moduli, our DFT code relaxed the atoms of this cell further, to a tolerance of 0.01 eV/Å, in r²SCAN at one k-point, at VASP's volume and with spin treated as in VASP. No atom moved by more than 0.05 Å. Our DFT code then relaxed the atoms again under each of six strains, at ±1%. A cell gives no moduli if an atom then moves by over 0.15 Å. One k-point is coarse for a metal, so a finer mesh could move the moduli either way. The moduli are Voigt's averages, an upper bound. Neighbours are counted within the mean of their solid-angle shells, and their means are over the atoms. The mean bond length averages each kind of bond's median. The formation energy is from the elements' crystals and molecules, whose runs had their own cutoff and k-meshes, with no correction.", "check_against_measurements": {"summary": "Against measurements on amorphous metals, this method's mean error, and its root-mean-square error in a change, were: density 3% high and 9% (31 cases); Young's modulus 9% low and 17% (58 cases, and 2 with no value). Over amorphous materials of all sorts, they were 1% high and 2% for 50 bond lengths, and 1% high and 13% for 53 coordination numbers. No formation energy or thermal conductivity was compared. Magnetisations were compared almost only for alloys rich in Fe, Co and Ni. The spins start parallel, so a dilute alloy can keep a moment here and really be no ferromagnet, as Co₄₅Y₅₅ did, with 0.12 T. Moduli for which DFT relaxed the atoms under strain, as here, weren't compared with measurements. In those that were, a learned potential proposed how the atoms shift, which relaxes them less fully, and so gives stiffer values. So this record's method is probably further below measured moduli, on average, than that comparison shows.", "properties": {"density": {"bar": "missed, with an error in a change of 9%, against a bar of 5.5% and 80% for predicting no change", "least_change_taken_as_resolved": "10%"}, "Young's modulus": {"bar": "unchecked", "least_change_taken_as_resolved": "22%"}}}, "atoms_in_the_cell": {"Cu": 8, "Si": 10, "Ta": 16, "Zr": 69}, "density_g_per_cm3": 7.81, "youngs_modulus_gpa": 80.703, "mean_coordination": 12.408, "mean_bond_length_angstrom": 3.09, "formation_energy_ev_per_atom": -0.083, "bulk_modulus_gpa": 107.497, "shear_modulus_gpa": 29.349, "failures": [], "structure_from_the_learned_potential": {"cubic_cell_side_angstrom": 12.878, "positions_angstrom": {"Cu": [[9.3, 10.569, 9.024], [5.482, 4.384, 9.303], [4.845, 10.685, 6.216], [10.521, 1.48, 7.14], [0.134, 9.896, 11.441], [11.965, 1.45, 12.305], [12.45, 2.799, 6.272], [7.331, 3.94, 5.976]], "Si": [[11.184, 12.842, 9.029], [3.728, 3.931, 7.737], [12.666, 7.101, 5.646], [5.028, 1.971, 2.564], [8.683, 8.175, 5.102], [3.122, 7.684, 8.219], [1.421, 8.909, 0.509], [12.593, 5.068, 9.873], [12.39, 11.813, 4.693], [7.256, 6.102, 8.857]], "Ta": [[3.411, 2.336, 9.918], [0.608, 2.297, 1.407], [9.385, 11.208, 1.872], [5.116, 7.018, 10.22], [6.654, 2.432, 0.552], [3.503, 10.432, 0.693], [6.828, 11.828, 7.399], [5.055, 12.717, 0.755], [8.528, 9.651, 12.592], [8.447, 4.631, 1.224], [5.134, 4.543, 1.866], [9.916, 3.456, 5.566], [2.695, 3.095, 3.178], [5.446, 9.37, 11.859], [7.676, 8.06, 10.559], [8.588, 6.022, 6.617]], "Zr": [[7.848, 10.808, 4.706], [9.611, 1.468, 1.137], [2.705, 0.263, 2.615], [3.8, 0.004, 8.119], [1.131, 3.133, 8.369], [4.524, 4.322, 11.89], [0.339, 7.502, 8.559], [9.622, 6.877, 12.592], [3.473, 7.014, 12.706], [5.116, 0.506, 5.063], [9.95, 6.022, 9.559], [0.191, 0.15, 7.141], [7.065, 5.957, 3.795], [10.13, 0.474, 4.161], [12.277, 10.456, 9.032], [5.212, 6.228, 7.035], [11.497, 5.116, 7.181], [10.678, 11.981, 11.693], [1.844, 4.943, 1.223], [1.142, 3.336, 11.488], [11.548, 9.377, 0.864], [3.884, 11.934, 10.988], [11.094, 4.151, 12.308], [3.567, 5.919, 3.936], [3.341, 1.951, 0.198], [10.896, 3.389, 2.744], [2.581, 2.07, 5.973], [8.019, 1.039, 5.941], [2.036, 5.608, 6.495], [1.253, 10.402, 2.909], [4.414, 10.855, 3.506], [5.926, 8.516, 4.895], [1.194, 11.999, 0.001], [5.011, 3.655, 4.984], [0.171, 9.733, 6.201], [8.791, 8.259, 2.385], [0.94, 0.378, 10.142], [5.954, 1.597, 10.716], [7.719, 2.997, 3.38], [2.588, 5.565, 9.819], [10.534, 8.255, 7.192], [11.709, 6.036, 1.628], [6.591, 7.032, 0.439], [2.38, 11.866, 5.451], [11.968, 12.486, 1.933], [2.159, 10.444, 8.171], [7.166, 0.144, 2.714], [7.668, 12.544, 12.572], [2.558, 8.915, 10.753], [4.942, 9.636, 8.723], [10.138, 11.468, 6.695], [4.137, 8.152, 2.37], [0.24, 1.471, 4.153], [10.55, 8.861, 10.578], [7.564, 8.762, 7.614], [2.874, 8.51, 5.513], [6.48, 10.139, 1.713], [0.154, 6.9, 11.889], [11.013, 9.544, 3.99], [8.917, 2.244, 11.387], [0.868, 7.529, 3.0], [8.461, 3.569, 8.426], [10.352, 6.162, 4.264], [8.569, 0.585, 8.989], [7.0, 11.158, 10.159], [5.784, 2.097, 7.666], [11.347, 2.612, 9.555], [7.467, 4.908, 11.319], [0.263, 4.646, 4.164]]}}, "structure_relaxed_by_dft": {"cubic_cell_side_angstrom": 12.85, "positions_angstrom": {"Cu": [[9.377, 10.533, 9.14], [5.478, 4.332, 9.279], [4.823, 10.657, 6.103], [10.483, 1.429, 7.02], [0.496, 10.429, 12.141], [11.909, 1.567, 12.358], [12.472, 2.767, 6.349], [7.366, 3.864, 5.992]], "Si": [[11.105, 12.612, 9.004], [3.728, 3.878, 7.744], [12.5, 6.962, 5.793], [5.019, 1.982, 2.605], [8.723, 8.203, 5.082], [3.077, 7.623, 8.245], [1.363, 8.247, 0.833], [12.528, 4.943, 9.806], [12.352, 11.794, 4.671], [7.264, 6.083, 8.79]], "Ta": [[3.374, 2.236, 9.982], [0.651, 2.524, 1.506], [9.442, 11.213, 1.755], [5.156, 7.024, 10.177], [6.633, 2.362, 0.561], [3.121, 10.355, 0.573], [6.764, 11.837, 7.379], [4.839, 12.554, 0.671], [8.484, 9.648, 12.533], [8.198, 4.642, 1.257], [5.281, 4.558, 1.896], [9.953, 3.395, 5.365], [2.7, 3.199, 3.267], [5.305, 9.416, 11.746], [7.763, 8.088, 10.463], [8.633, 5.992, 6.565]], "Zr": [[7.799, 10.804, 4.689], [9.59, 1.29, 1.132], [2.635, 0.313, 2.627], [3.603, 12.844, 7.968], [1.176, 3.11, 8.413], [4.655, 4.358, 11.863], [0.304, 7.387, 8.533], [9.596, 6.833, 12.601], [3.588, 7.017, 12.534], [5.09, 0.425, 4.999], [9.956, 6.03, 9.527], [0.196, 0.105, 7.154], [7.182, 5.863, 3.824], [10.018, 0.368, 4.068], [12.487, 10.393, 9.354], [5.198, 6.22, 7.012], [11.359, 4.972, 7.172], [10.646, 12.008, 11.723], [2.08, 5.142, 1.281], [1.095, 3.387, 11.537], [11.512, 9.318, 0.842], [3.764, 11.868, 10.811], [11.005, 4.19, 12.158], [3.748, 5.955, 4.065], [3.46, 2.277, 0.319], [10.778, 3.509, 2.473], [2.517, 2.072, 5.926], [7.959, 0.999, 5.961], [2.035, 5.555, 6.46], [1.135, 10.259, 2.858], [4.284, 10.82, 3.284], [5.951, 8.497, 4.75], [1.522, 12.826, 12.757], [5.014, 3.633, 5.082], [0.179, 9.62, 6.123], [8.807, 8.28, 2.348], [0.838, 0.435, 10.083], [5.944, 1.625, 10.683], [7.701, 2.842, 3.407], [2.584, 5.486, 9.812], [10.492, 8.239, 7.278], [12.014, 6.242, 1.489], [6.593, 7.136, 0.414], [2.297, 11.818, 5.349], [12.083, 12.456, 1.85], [2.129, 10.425, 8.135], [7.099, 0.001, 2.593], [7.538, 12.511, 12.462], [2.328, 8.868, 10.714], [4.897, 9.581, 8.633], [10.076, 11.38, 6.683], [3.994, 8.102, 2.311], [0.087, 1.548, 4.163], [10.692, 8.8, 10.609], [7.541, 8.745, 7.543], [3.05, 8.549, 5.59], [6.326, 10.051, 1.578], [0.151, 6.806, 11.675], [11.003, 9.57, 4.005], [8.863, 2.34, 11.411], [1.092, 7.394, 3.535], [8.443, 3.541, 8.4], [10.355, 6.194, 4.161], [8.562, 0.587, 9.023], [6.947, 11.139, 10.063], [5.727, 1.938, 7.697], [11.26, 2.488, 9.43], [7.488, 4.979, 11.259], [0.125, 4.6, 4.088]]}}, "run_times": ["tight r²SCAN relaxation in our DFT code, 6 runs (97 to 103 atoms): 54 to 157 s each on 16 vCPUs (AMD EPYC, Intel Xeon).", "r²SCAN relaxations in our DFT code at a strain of each sign, 28 runs (97 to 103 atoms): 82 to 263 s each on 16 vCPUs (AMD EPYC, Intel Xeon)."]}